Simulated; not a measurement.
{"material": "P6₃/mmc AuSn(10-11) on C2/m Ti₈Se₃(20-1)", "family": "joints between two conductors", "design": {"substrate": "Ti8Se3", "film": "AuSn", "fit": 1}, "method": "One abrupt interface between two stoichiometric slabs in vacuum, at 0 K, with the film strained to the substrate. Indices are on the axes of each space group's standard setting. Each crystal was relaxed beforehand in r²SCAN+rVV10 in VASP. The learned potential PET-MAD ranked its faces and endings, and with D3 chose the arrangement, and but for magnetic metals and some other magnets set the film's thinning and inner displacements and each slab's far face, which DFT holds as they are. r²SCAN+rVV10 in our DFT code (PAW, 480 eV, dipole correction) relaxed up to 6 Å on each side of the interface, and the same atoms of each slab alone, for up to three pairs of endings. The values are those of the pair with the highest work of separation less the cost of its two cuts, which is the potential's less what the bare slabs gain in DFT.", "check_against_measurements": {"summary": "The works were compared with published values for 30 pairs. The 6 pairs of solid elements, whose values rest on estimated surface energies, were 0.27 J/m² off (root mean square), but the 24 of a metal on a carbide, nitride or boride, mostly measured as liquid drops and then raised by 28% (the median by which the solid metals' calculated surface energies exceed their liquids' measured surface tensions), were 1.3 J/m² too high on average, and their differences hardly beat predicting none (1.15 against 1.26 J/m²). The work functions of 41 faces, nearly all of elements, were 0.31 eV off, and 0.11 eV too low on average. Works between other compounds, and the distance, are unchecked. About a fifth of the library was added after this comparison: most of its magnets, ordered alloys and semimetals, every crystal of over 24 atoms, and those with Pr, Nd or a noble gas.", "properties": {"work of separation": {"bar": "missed, with an error in a change of 1.18 J/m², against a bar of 0.45 and 1.44 for predicting no change", "least_change_taken_as_resolved": "1.45 J/m²"}, "contact potential": {"bar": "missed, with an error in a change of 0.41 eV, against a bar of 0.30 and 0.82 for predicting no change", "least_change_taken_as_resolved": "0.45 eV"}}}, "warnings": ["Only those faces of Ti₈Se₃ that have small cells were tried, so it may have one of lower energy.", "Nothing tests whether the two crystals would react, or whether this interface could be grown. Other faces, endings or oxygen contents can give very different values."], "caution": "Some of these results are doubtful; see the notes after them.", "substrate": {"formula": "Ti8Se3", "space_group": "C2/m", "lattice_lengths_A": [25.433, 3.429, 19.602], "face": "(20-1)", "cells_in_the_ending": 1, "outer_planes_before_relaxing": "Ti₂, Ti₂ at 0.6 Å, Ti at 0.9 Å, TiSe at 1.5 Å", "bare_work_function_eV": 3.69}, "film": {"formula": "AuSn", "space_group": "P6_3/mmc", "lattice_lengths_A": [4.334, 4.334, 5.586], "face": "(10-11)", "cells_in_the_ending": 1, "outer_planes_before_relaxing": "Au, AuSn at 1.4 Å, Sn at 1.8 Å", "note": "The lattice lengths are the unstrained crystal's, and the bare levels the strained film's.", "bare_work_function_eV": 4.65}, "fit": "4 cells of AuSn(10-11) on 2 of Ti₈Se₃(20-1), with [11-2-3] along [010], in 114.8 Å² and 152 atoms; the film is strained by +1.5% and −3.0% in the plane and +1.3% along its normal", "values": {"work_of_separation_J_per_m2": 3.5, "shortest_distance_across_A": 2.68, "contact_potential_eV": 0.96}, "standard_errors": {}, "definitions": {"work_of_separation_J_per_m2": "The energy to part the interface into two relaxed slabs, with the film still strained.", "shortest_distance_across_A": "The shortest distance between an atom of the substrate and one of the film.", "contact_potential_eV": "The film's work function less the substrate's, on the bare faces that join."}, "search": ["the learned potential PET-MAD, with D3's dispersion, relaxed 96 placings of 6 pairs of endings, and has a work of separation of 3.69 J/m² for this one", "Ti₈Se₃ ends, before relaxing and in one cell of its face, in Ti₂, Ti₂ at 0.6 Å, Ti at 0.9 Å, TiSe at 1.5 Å", "AuSn ends, before relaxing and in one cell of its face, in Au, AuSn at 1.4 Å, Sn at 1.8 Å"], "other_endings": ["in the same DFT with AuSn ending in AuSn, Sn at 0.5 Å, Au at 1.8 Å, which ranks 0.31 J/m² behind: contact potential +0.70 eV and work of separation 3.18 J/m² (its joined cell's furthest atom, of Sn, moved 2.66 Å; less sure, for a rearranged joined cell)", "in the same DFT with Ti₈Se₃ ending in Ti, Ti₂ at 0.4 Å, Ti at 0.7 Å, TiSe at 1.3 Å and AuSn ending in AuSn, Sn at 0.5 Å, Au at 1.8 Å, which ranks 0.63 J/m² behind: contact potential +0.59 eV and work of separation 2.94 J/m² (its joined cell's furthest atom, of Sn, moved 1.21 Å; less sure, for a rearranged joined cell)"], "bonding": "shortest distance across 2.68 Å (Au–Ti, the film's atom first); contacts within 1.17 times their covalent radii and 0.7 Å of both atoms' shortest: Au–Ti 27.0 per nm² at 2.68–3.29 Å, Sn–Ti 14.8 per nm² at 2.82–3.26 Å", "structure": {"cell_A": [[-6.857, 0.0, 0.0], [-1.714, -16.745, 0.0], [0.0, 0.0, 38.4]], "symbols": "Ti Ti Se Se Se Ti Se Ti Ti Ti Ti Ti Ti Se Ti Ti Se Ti Ti Ti Ti Ti Ti Se Ti Se Se Se Ti Ti Ti Ti Ti Ti Ti Se Ti Ti Se Ti Ti Ti Ti Ti Ti Ti Se Se Se Ti Se Ti Ti Ti Ti Ti Ti Se Ti Ti Se Ti Ti Ti Ti Ti Ti Se Ti Se Se Se Ti Ti Ti Ti Ti Ti Ti Se Ti Ti Se Ti Ti Ti Ti Ti Sn Au Sn Au Sn Au Sn Au Sn Au Sn Au Sn Au Sn Au Sn Au Sn Au Sn Au Sn Au Sn Au Sn Au Sn Au Sn Au Sn Au Sn Au Sn Au Sn Au Sn Au Sn Au Sn Au Sn Au Sn Au Sn Au Sn Au Sn Au Sn Au Sn Au Sn Au Sn Au", "substrate_atoms": 88, "positions_from_the_learned_potential_A": [[-3.43, -8.26, 7.79], [-3.43, -11.89, 7.98], [-5.15, -6.49, 7.51], [-5.14, -0.85, 7.83], [-5.14, -10.07, 8.21], [-3.43, -2.63, 8.5], [-3.43, -14.28, 8.66], [-5.14, -4.7, 9.36], [-5.14, -16.18, 9.21], [-5.14, -12.82, 10.02], [-5.14, -7.95, 9.92], [-3.43, -10.31, 10.22], [-5.14, -1.53, 10.42], [-3.43, -6.1, 10.68], [-3.43, -3.5, 11.23], [-3.43, -14.95, 11.27], [-3.43, -12.34, 11.92], [-3.43, -0.19, 12.01], [-3.43, -8.21, 12.2], [-5.14, -10.45, 12.54], [-5.14, -5.78, 12.58], [-5.14, -2.34, 13.19], [-5.14, -13.75, 13.31], [-3.43, -4.19, 13.8], [-3.43, -15.78, 14.07], [-5.14, -8.25, 14.03], [-3.43, -0.91, 14.55], [-5.13, -11.7, 14.81], [-3.43, -6.58, 14.83], [-3.42, -9.81, 15.26], [-5.15, -4.49, 15.73], [-3.39, -13.32, 15.92], [-5.12, -15.73, 16.34], [-5.15, -1.31, 16.46], [-5.09, -7.85, 16.58], [-3.46, -3.16, 17.15], [-5.09, -11.0, 17.27], [-3.47, -5.76, 17.65], [-5.08, -13.59, 17.83], [-3.38, -9.08, 18.33], [-3.44, -15.44, 18.58], [-3.4, -0.96, 18.64], [-5.19, -3.65, 19.05], [-3.37, -12.19, 19.3], [-6.86, -8.26, 7.79], [-6.86, -11.89, 7.98], [-1.72, -6.49, 7.51], [-1.71, -0.85, 7.83], [-1.71, -10.07, 8.21], [-6.86, -2.63, 8.5], [-6.86, -14.28, 8.66], [-1.71, -4.7, 9.36], [-1.71, -16.18, 9.21], [-1.72, -12.82, 10.02], [-1.72, -7.95, 9.92], [-6.86, -10.31, 10.22], [-1.71, -1.53, 10.42], [-6.86, -6.1, 10.68], [-6.86, -3.5, 11.23], [-6.86, -14.95, 11.27], [-6.86, -12.34, 11.92], [-6.86, -0.19, 12.01], [-6.86, -8.21, 12.2], [-1.71, -10.45, 12.54], [-1.71, -5.78, 12.58], [-1.71, -2.34, 13.19], [-1.71, -13.75, 13.31], [-6.86, -4.19, 13.8], [-6.86, -15.78, 14.07], [-1.71, -8.25, 14.03], [-6.86, -0.9, 14.55], [-1.69, -11.7, 14.81], [-6.85, -6.58, 14.85], [-6.85, -9.8, 15.27], [-1.72, -4.49, 15.74], [-6.84, -13.34, 15.94], [-1.73, -15.71, 16.34], [-1.73, -1.34, 16.44], [-1.75, -7.84, 16.57], [-6.86, -3.16, 17.14], [-1.7, -11.02, 17.29], [-6.87, -5.76, 17.65], [-1.7, -13.61, 17.91], [-6.86, -9.02, 18.21], [-6.86, -15.48, 18.49], [-6.93, -1.0, 18.64], [-1.74, -3.76, 18.94], [-6.75, -12.25, 19.17], [-1.43, -3.53, 30.89], [-3.88, -1.93, 30.54], [-4.75, -4.49, 30.5], [-1.42, -1.27, 29.16], [-3.69, -2.15, 27.73], [-4.76, -4.78, 27.54], [-7.13, -3.22, 27.39], [-2.54, -4.07, 25.97], [-4.95, -4.72, 24.68], [-0.45, -3.2, 24.38], [-2.66, -1.7, 23.92], [-5.09, -2.4, 23.01], [-6.92, -5.33, 20.84], [-3.24, -2.51, 20.94], [-3.5, -5.23, 20.8], [-7.1, -2.64, 20.99], [-7.0, -7.72, 30.89], [-2.59, -6.12, 30.54], [-3.46, -8.68, 30.5], [-6.99, -5.46, 29.16], [-2.41, -6.34, 27.73], [-3.48, -8.97, 27.54], [-5.84, -7.4, 27.39], [-1.26, -8.25, 25.97], [-3.66, -8.93, 24.73], [-6.01, -7.43, 24.39], [-1.22, -5.75, 23.76], [-3.72, -6.6, 23.11], [-6.7, -8.31, 21.6], [-1.75, -7.02, 19.31], [-3.29, -8.6, 21.34], [-5.18, -7.05, 19.3], [-5.72, -11.9, 30.89], [-1.31, -10.3, 30.54], [-2.17, -12.86, 30.5], [-5.71, -9.65, 29.16], [-1.12, -10.52, 27.73], [-2.19, -13.15, 27.54], [-4.56, -11.59, 27.39], [-6.83, -12.44, 25.97], [-2.37, -13.23, 24.66], [-4.67, -11.57, 24.53], [-7.02, -10.1, 24.22], [-2.48, -10.79, 22.97], [-5.04, -12.11, 21.86], [-1.46, -10.24, 20.12], [-1.32, -12.76, 21.54], [-5.25, -10.14, 20.05], [-4.43, -16.09, 30.89], [-6.88, -14.49, 30.54], [-6.03, -0.3, 30.5], [-4.42, -13.83, 29.16], [-6.69, -14.71, 27.73], [-6.05, -0.59, 27.54], [-3.27, -15.77, 27.39], [-5.54, -16.62, 25.97], [-6.3, -0.61, 24.78], [-3.5, -15.79, 24.22], [-5.78, -14.32, 24.11], [-8.02, -15.35, 22.89], [-1.63, -0.25, 21.03], [-6.17, -14.58, 20.91], [-5.25, -0.5, 20.89], [-3.46, -14.33, 21.22]], "relaxed_positions_A": [[-3.43, -8.26, 7.79], [-3.43, -11.89, 7.98], [-5.15, -6.49, 7.51], [-5.14, -0.85, 7.83], [-5.14, -10.07, 8.21], [-3.43, -2.63, 8.5], [-3.43, -14.28, 8.66], [-5.14, -4.7, 9.36], [-5.14, -16.18, 9.21], [-5.14, -12.82, 10.02], [-5.14, -7.95, 9.92], [-3.43, -10.31, 10.22], [-5.14, -1.53, 10.42], [-3.43, -6.1, 10.68], [-3.43, -3.5, 11.23], [-3.43, -14.95, 11.27], [-3.43, -12.34, 11.92], [-3.43, -0.19, 12.01], [-3.43, -8.21, 12.2], [-5.14, -10.45, 12.54], [-5.14, -5.78, 12.58], [-5.14, -2.34, 13.19], [-5.14, -13.75, 13.31], [-3.43, -4.19, 13.8], [-3.44, -15.77, 14.05], [-5.14, -8.24, 14.04], [-3.44, -0.92, 14.58], [-5.14, -11.69, 14.82], [-3.43, -6.57, 14.84], [-3.42, -9.8, 15.26], [-5.15, -4.5, 15.77], [-3.39, -13.31, 15.95], [-5.14, -15.7, 16.35], [-5.16, -1.27, 16.52], [-5.07, -7.85, 16.59], [-3.46, -3.13, 17.17], [-5.08, -10.96, 17.3], [-3.46, -5.75, 17.73], [-5.09, -13.58, 17.86], [-3.39, -9.05, 18.42], [-3.42, -15.41, 18.64], [-3.41, -0.93, 18.7], [-5.18, -3.61, 19.1], [-3.39, -12.18, 19.3], [-6.86, -8.26, 7.79], [-6.86, -11.89, 7.98], [-1.72, -6.49, 7.51], [-1.71, -0.85, 7.83], [-1.71, -10.07, 8.21], [-6.86, -2.63, 8.5], [-6.86, -14.28, 8.66], [-1.71, -4.7, 9.36], [-1.71, -16.18, 9.21], [-1.72, -12.82, 10.02], [-1.72, -7.95, 9.92], [-6.86, -10.31, 10.22], [-1.71, -1.53, 10.42], [-6.86, -6.1, 10.68], [-6.86, -3.5, 11.23], [-6.86, -14.95, 11.27], [-6.86, -12.34, 11.92], [-6.86, -0.19, 12.01], [-6.86, -8.21, 12.2], [-1.71, -10.45, 12.54], [-1.71, -5.78, 12.58], [-1.71, -2.34, 13.19], [-1.71, -13.75, 13.31], [-6.86, -4.19, 13.8], [-6.86, -15.78, 14.05], [-1.71, -8.24, 14.04], [-6.86, -0.92, 14.58], [-1.7, -11.69, 14.82], [-6.86, -6.59, 14.9], [-6.85, -9.79, 15.27], [-1.72, -4.51, 15.77], [-6.86, -13.32, 15.97], [-1.73, -15.67, 16.31], [-1.73, -1.29, 16.51], [-1.78, -7.83, 16.59], [-6.87, -3.15, 17.17], [-1.72, -10.99, 17.31], [-6.85, -5.77, 17.74], [-1.71, -13.59, 17.93], [-6.87, -8.95, 18.27], [-6.91, -15.47, 18.53], [-6.94, -0.99, 18.71], [-1.75, -3.73, 19.01], [-6.78, -12.24, 19.18], [-1.38, -3.49, 30.97], [-3.83, -1.88, 30.62], [-4.7, -4.45, 30.58], [-1.37, -1.23, 29.24], [-3.65, -2.11, 27.81], [-4.71, -4.73, 27.63], [-7.08, -3.17, 27.47], [-2.49, -4.02, 26.05], [-4.91, -4.68, 24.77], [-0.4, -3.17, 24.46], [-2.65, -1.69, 24.02], [-5.08, -2.38, 23.04], [-6.89, -5.33, 20.94], [-3.23, -2.47, 20.98], [-3.51, -5.19, 20.89], [-7.09, -2.61, 21.03], [-6.95, -7.67, 30.97], [-2.55, -6.07, 30.62], [-3.41, -8.63, 30.58], [-6.94, -5.42, 29.24], [-2.36, -6.29, 27.81], [-3.43, -8.92, 27.63], [-5.79, -7.36, 27.47], [-1.21, -8.21, 26.05], [-3.61, -8.91, 24.79], [-5.95, -7.4, 24.5], [-1.22, -5.75, 23.96], [-3.68, -6.56, 23.19], [-6.75, -8.34, 21.68], [-1.78, -6.99, 19.41], [-3.32, -8.6, 21.45], [-5.14, -7.04, 19.4], [-5.67, -11.86, 30.97], [-1.26, -10.26, 30.62], [-2.13, -12.82, 30.58], [-5.66, -9.6, 29.24], [-1.07, -10.48, 27.81], [-2.14, -13.11, 27.63], [-4.51, -11.54, 27.47], [-6.78, -12.39, 26.05], [-2.31, -13.23, 24.73], [-4.6, -11.56, 24.6], [-6.96, -10.08, 24.33], [-2.4, -10.78, 23.05], [-5.03, -12.08, 21.93], [-1.49, -10.21, 20.13], [-1.32, -12.75, 21.57], [-5.3, -10.14, 20.07], [-4.38, -16.05, 30.97], [-6.83, -14.44, 30.62], [-5.98, -0.26, 30.58], [-4.37, -13.79, 29.24], [-6.65, -14.66, 27.81], [-6.0, -0.55, 27.63], [-3.22, -15.73, 27.47], [-5.49, -16.58, 26.05], [-6.28, -0.58, 24.85], [-3.47, -15.77, 24.33], [-5.76, -14.29, 24.17], [-8.02, -15.32, 22.94], [-1.64, -0.2, 21.08], [-6.15, -14.54, 20.96], [-5.26, -0.43, 20.97], [-3.47, -14.29, 21.28]], "largest_force_eV_per_A": 0.024}, "notes_on_the_results": {"known_limit": "The crystals have begun to react or mix, which the values include, where atoms have lost at least half of their shortest bonds to their own crystal and are bonded to the other: 1 Sn of AuSn (from Au to Ti).", "warnings": ["The joined cell has rearranged, moving an atom of Au in AuSn by 2.1 Å, and another search could end elsewhere."]}, "run_times": ["structure search with the learned potential PET-MAD and D3 (152 atoms): 741 s on 16 vCPUs (AMD EPYC).", "r²SCAN+rVV10 relaxation of a slab in our DFT code, 7 runs (64 to 152 atoms): 96 to 1,328 s each on 16 vCPUs (AMD EPYC, Intel Xeon).", "r²SCAN+rVV10 single point of a slab in our DFT code, 3 runs (152 atoms): 197 to 380 s each on 60 vCPUs (AMD EPYC, Intel Xeon).", "r²SCAN+rVV10 single point of a slab in our DFT code, 4 runs (64 to 88 atoms): 67 to 177 s each on 16 vCPUs (AMD EPYC, Intel Xeon)."]}